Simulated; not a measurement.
{"series": "recombinative desorption, as the crystal changes (reaction: Cl* + H* → HCl(g); face: (001)-2×1; cover of the other sites: none; strain: that of growth on Ge; at the two atoms of one dimer (Ge–Cl and Ge–H))", "what_changes": "the crystal", "about": "These values are gathered from the members' own records, and the series may have further members that aren't given here. A pair of members is compared in the methods that have both. The methods disagree on it if two put it in opposite orders, each by more than any stated margin, and it's otherwise too close to tell if one is within that margin. Signs are counted likewise. A percentage is null where the mean size is within the margin. Agreement between methods doesn't show that they're right.", "quantities": [{"quantity": "the barrier from the lowest earlier minimum on the surface to the saddle, in eV", "methods_and_checks": ["Plane-wave PAW DFT on slabs in the DFT code, with no zero-point terms. A learned potential proposed the structures, r²SCAN+rVV10 converged them, and any other method is a single point on those. This sort of step missed our check against measurements. Against 6 measured barriers to the desorption of H₂ from Si, Ge and diamond, and of HCl and HBr from Ge, with zero-point terms added and the lowest of our mechanisms for each, r²SCAN+rVV10 was off by 0.33 eV on average (15% of their mean size), and too high in 4. On the same structures the error was 0.34 eV (15%) in HSE06-D3(BJ), 0.43 eV (19%) in rev-vdW-DF2, 0.49 eV (21%) in RPBE. Of 8 differences over 0.3 eV between those cases, r²SCAN+rVV10 had the right sign in 8, and was off by 0.63 eV (39%) on average. Most of the references rest on desorption peaks with an assumed prefactor, and are uncertain by about 15%. The largest misses, on diamond, are each for one mechanism. RPBE has no dispersion term, so can put a state that dispersion binds, as it does a large adsorbed molecule, far too high. The methods' agreement is therefore also counted without it."], "members": [{"member": "Ge", "r²SCAN+rVV10": 1.64, "HSE06-D3(BJ)": 1.63, "rev-vdW-DF2": 1.39, "RPBE": 1.41}, {"member": "Ge₀.₈₇₅Sn₀.₁₂₅", "r²SCAN+rVV10": 1.62, "HSE06-D3(BJ)": 1.61, "rev-vdW-DF2": 1.36, "RPBE": 1.4}], "agreement": {"margin": 0.03, "all methods but RPBE": {"on_each_member's_sign": {"agree": 2, "disagree": 0}, "on_each_pair's_order": {"agree": 0, "disagree": 0, "too_close_to_tell": 1}}, "all methods": {"on_each_member's_sign": {"agree": 2, "disagree": 0}, "on_each_pair's_order": {"agree": 0, "disagree": 0, "too_close_to_tell": 1}}, "HSE06-D3(BJ) against r²SCAN+rVV10": {"on_each_member's_sign": {"agree": 2, "disagree": 0}, "on_each_pair's_order": {"agree": 0, "disagree": 0, "too_close_to_tell": 1}, "mean_difference": -0.01, "mean_absolute_difference_as_percent_of_the_mean_size": 0.6, "mean_absolute_difference_in_changes_between_members_as_percent_of_their_mean_size": null}, "rev-vdW-DF2 against r²SCAN+rVV10": {"on_each_member's_sign": {"agree": 2, "disagree": 0}, "on_each_pair's_order": {"agree": 0, "disagree": 0, "too_close_to_tell": 1}, "mean_difference": -0.255, "mean_absolute_difference_as_percent_of_the_mean_size": 15.6, "mean_absolute_difference_in_changes_between_members_as_percent_of_their_mean_size": null}, "RPBE against r²SCAN+rVV10": {"on_each_member's_sign": {"agree": 2, "disagree": 0}, "on_each_pair's_order": {"agree": 0, "disagree": 0, "too_close_to_tell": 1}, "mean_difference": -0.225, "mean_absolute_difference_as_percent_of_the_mean_size": 13.8, "mean_absolute_difference_in_changes_between_members_as_percent_of_their_mean_size": null}}}, {"quantity": "the largest rise on the whole way from the reactants to the products, any desorption included, in eV", "methods_and_checks": ["Plane-wave PAW DFT on slabs in the DFT code, with no zero-point terms. A learned potential proposed the structures, r²SCAN+rVV10 converged them, and any other method is a single point on those. This sort of step missed our check against measurements. Against 6 measured barriers to the desorption of H₂ from Si, Ge and diamond, and of HCl and HBr from Ge, with zero-point terms added and the lowest of our mechanisms for each, r²SCAN+rVV10 was off by 0.33 eV on average (15% of their mean size), and too high in 4. On the same structures the error was 0.34 eV (15%) in HSE06-D3(BJ), 0.43 eV (19%) in rev-vdW-DF2, 0.49 eV (21%) in RPBE. Of 8 differences over 0.3 eV between those cases, r²SCAN+rVV10 had the right sign in 8, and was off by 0.63 eV (39%) on average. Most of the references rest on desorption peaks with an assumed prefactor, and are uncertain by about 15%. The largest misses, on diamond, are each for one mechanism. RPBE has no dispersion term, so can put a state that dispersion binds, as it does a large adsorbed molecule, far too high. The methods' agreement is therefore also counted without it."], "members": [{"member": "Ge", "r²SCAN+rVV10": 1.95, "HSE06-D3(BJ)": 1.9, "rev-vdW-DF2": 1.59, "RPBE": 1.41}, {"member": "Ge₀.₈₇₅Sn₀.₁₂₅", "r²SCAN+rVV10": 1.89, "HSE06-D3(BJ)": 1.83, "rev-vdW-DF2": 1.52, "RPBE": 1.4}], "agreement": {"margin": 0.03, "all methods but RPBE": {"on_each_member's_sign": {"agree": 2, "disagree": 0}, "on_each_pair's_order": {"agree": 1, "disagree": 0}}, "all methods": {"on_each_member's_sign": {"agree": 2, "disagree": 0}, "on_each_pair's_order": {"agree": 0, "disagree": 0, "too_close_to_tell": 1}}, "HSE06-D3(BJ) against r²SCAN+rVV10": {"on_each_member's_sign": {"agree": 2, "disagree": 0}, "on_each_pair's_order": {"agree": 1, "disagree": 0}, "mean_difference": -0.055, "mean_absolute_difference_as_percent_of_the_mean_size": 2.9, "mean_absolute_difference_in_changes_between_members_as_percent_of_their_mean_size": 16.7}, "rev-vdW-DF2 against r²SCAN+rVV10": {"on_each_member's_sign": {"agree": 2, "disagree": 0}, "on_each_pair's_order": {"agree": 1, "disagree": 0}, "mean_difference": -0.365, "mean_absolute_difference_as_percent_of_the_mean_size": 19.0, "mean_absolute_difference_in_changes_between_members_as_percent_of_their_mean_size": 16.7}, "RPBE against r²SCAN+rVV10": {"on_each_member's_sign": {"agree": 2, "disagree": 0}, "on_each_pair's_order": {"agree": 0, "disagree": 0, "too_close_to_tell": 1}, "mean_difference": -0.515, "mean_absolute_difference_as_percent_of_the_mean_size": 26.8, "mean_absolute_difference_in_changes_between_members_as_percent_of_their_mean_size": 83.3}}}, {"quantity": "the reaction energy, in eV", "methods_and_checks": ["Plane-wave PAW DFT on slabs in the DFT code, with no zero-point terms. A learned potential proposed the structures, r²SCAN+rVV10 converged them, and any other method is a single point on those. This sort of step missed our check against measurements. Against 6 measured barriers to the desorption of H₂ from Si, Ge and diamond, and of HCl and HBr from Ge, with zero-point terms added and the lowest of our mechanisms for each, r²SCAN+rVV10 was off by 0.33 eV on average (15% of their mean size), and too high in 4. On the same structures the error was 0.34 eV (15%) in HSE06-D3(BJ), 0.43 eV (19%) in rev-vdW-DF2, 0.49 eV (21%) in RPBE. Of 8 differences over 0.3 eV between those cases, r²SCAN+rVV10 had the right sign in 8, and was off by 0.63 eV (39%) on average. Most of the references rest on desorption peaks with an assumed prefactor, and are uncertain by about 15%. The largest misses, on diamond, are each for one mechanism. RPBE has no dispersion term, so can put a state that dispersion binds, as it does a large adsorbed molecule, far too high. The methods' agreement is therefore also counted without it."], "members": [{"member": "Ge", "r²SCAN+rVV10": 1.95, "HSE06-D3(BJ)": 1.9, "rev-vdW-DF2": 1.59, "RPBE": 1.29}, {"member": "Ge₀.₈₇₅Sn₀.₁₂₅", "r²SCAN+rVV10": 1.89, "HSE06-D3(BJ)": 1.83, "rev-vdW-DF2": 1.52, "RPBE": 1.23}], "agreement": {"margin": 0.03, "all methods but RPBE": {"on_each_member's_sign": {"agree": 2, "disagree": 0}, "on_each_pair's_order": {"agree": 1, "disagree": 0}}, "all methods": {"on_each_member's_sign": {"agree": 2, "disagree": 0}, "on_each_pair's_order": {"agree": 1, "disagree": 0}}, "HSE06-D3(BJ) against r²SCAN+rVV10": {"on_each_member's_sign": {"agree": 2, "disagree": 0}, "on_each_pair's_order": {"agree": 1, "disagree": 0}, "mean_difference": -0.055, "mean_absolute_difference_as_percent_of_the_mean_size": 2.9, "mean_absolute_difference_in_changes_between_members_as_percent_of_their_mean_size": 16.7}, "rev-vdW-DF2 against r²SCAN+rVV10": {"on_each_member's_sign": {"agree": 2, "disagree": 0}, "on_each_pair's_order": {"agree": 1, "disagree": 0}, "mean_difference": -0.365, "mean_absolute_difference_as_percent_of_the_mean_size": 19.0, "mean_absolute_difference_in_changes_between_members_as_percent_of_their_mean_size": 16.7}, "RPBE against r²SCAN+rVV10": {"on_each_member's_sign": {"agree": 2, "disagree": 0}, "on_each_pair's_order": {"agree": 1, "disagree": 0}, "mean_difference": -0.66, "mean_absolute_difference_as_percent_of_the_mean_size": 34.4, "mean_absolute_difference_in_changes_between_members_as_percent_of_their_mean_size": 0.0}}}]}